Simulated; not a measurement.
{"formula": "Mg2Ge", "space_group": "Fm-3m", "property": "point defect", "of": {"defect": "N on Ge's site"}, "method": {"name": "r²SCAN supercell at one k-point, searched from several starting structures in PBEsol, corrected for its size, and set against HSE06's band edges", "program": "VASP 6.6.1, with our DFT code for the band edges and the permittivity, and pydefect 0.10.1 for the correction", "known_error": "Twenty donors' levels were 0.15 eV from measured ones on average, but the seven deeper than 0.1 eV were 0.4 off and the worst 1.4; formation energies were 0.5 eV off for Schottky and Frenkel pairs, nearly all in halides, and a like calculation of neutral oxygen vacancies was 0.8 eV off."}, "notes": ["Charges from +1 to −1 were calculated, in a supercell of 48 atoms whose images lie 11.0 Å apart. There, at one mean-value k-point, away from Γ, VASP relaxed nine defect structures with PBEsol, and then, with r²SCAN, the best at each charge that the defect held. A relaxation stops, often at its first step in the second functional, once it is predicted to gain under 4 meV more in the first or 8 meV in the second, and that gain is counted. One that runs out of steps may have up to 50 meV left. The size correction (after Kumagai and Oba) uses a static permittivity of 19.6.", "Aligned by the mean electrostatic potential, HSE06's valence-band top lies 0.14 eV below r²SCAN's, and its conduction-band bottom 0.05 eV below r²SCAN's, whose gap is 0.42 eV with the supercell's settings. Unless it is said below, a deep level stays put while those edges move, so its depth changes by that edge's shift.", "N₂ is taken as no richer than at 1000 K and 1 bar, and all else is at 0 K.", "Only the nearest neighbours are listed, so longer bonds may be left out."], "caution": "Some of these results are doubtful; see the notes after them.", "structure": {"cell": {"a": 6.367}, "sites": [["Mg", "8c", 0.25, 0.25, 0.25], ["Ge", "4a", 0, 0, 0]], "relaxed_in": "r²SCAN", "starting_structure": "a measured one from the Crystallography Open Database"}, "values": {"host_band_gap_eV": 0.51, "stable_charges": [1, 0], "transition_levels": [{"charges": "+1/0", "above_valence_band_eV": 0.41, "below_conduction_band_eV": 0.11}], "formation_energy_with_fermi_level_at_valence_band_top_eV": {"+1": 2.22, "0": 2.62}, "formation_energy_with_fermi_level_in_mid_gap_eV": 2.47, "growth_for_these_energies": {"favours_the_defect": "most", "chemical_potentials_from_elements_at_0_K_eV": {"N": -2.31, "Ge": -1.05}, "in_equilibrium_with": ["elemental Mg", "solid Mg₃N₂ from the Materials Project"]}, "unpaired_electrons": {"+1": 0, "0": 1}}, "ground_state": {"method": "r²SCAN", "program": "our DFT code", "energy_above_hull_meV_per_atom": 0, "magnetic_order": "none"}, "notes_on_the_results": {"notes": ["At a charge of 0 the electron has a wide orbital made of the band's own states, so that electron's energy is counted from the conduction-band bottom, and moves with it from r²SCAN to HSE06.", "At a charge of +1, it has 4 Mg at 2.14 Å, where Ge had 8 Mg at 2.76 Å (of which 4 Mg are now 3.43 Å away), and lies 0.8 Å off the site. At a charge of 0, with one unpaired electron and 49% of the atoms' spin on one N, it has 4 Mg at 2.09 Å, where Ge had 8 Mg at 2.76 Å (of which 4 Mg are now 3.55 Å away), and lies 1.1 Å off the site.", "At a charge of −1 the extra electrons spread widely from each of the search's usual starting structures that settled in PBEsol, whose conduction band lies too low. So three distorted starting structures were relaxed again at a k-point where that band lies 0.61 eV higher. The lowest structure that kept those electrons localised gave no such state back at the usual k-point, with its atoms held. A DX centre isn't ruled out.", "With the Fermi level at the valence-band top, the formation energy is 3.34 eV at a charge of −1. By these runs that charge is never stable, and in a larger cell the defect may not keep it.", "The remaining notes are on the crystal's structure and ground state.", "In r²SCAN, a gap as narrow as this crystal's is often half the real one, or less."]}, "run_times": {"this_property": ["Our DFT code, r²SCAN single point (3 atoms, 5×5×5 k-mesh): 3 s on 4 vCPUs (Intel Xeon).", "Our DFT code, HSE06 single point with band energies (3 atoms, 6×6×6 k-mesh, bands at 1 k-point): 9 s on 16 vCPUs (Intel Xeon).", "Our DFT code, r²SCAN single point with band energies (3 atoms, 7×7×7 k-mesh, bands at 4 k-points): 4 s on 4 vCPUs (Intel Xeon).", "Our DFT code, r²SCAN DFPT Γ-point phonons, permittivity and Born charges with their ground state (3 atoms, 6×6×6 k-mesh, 9×9×9 k-mesh for the density and further k-points of its own for the field's response): 27 s on 4 vCPUs (Intel Xeon).", "pydefect, finite-size charge corrections, 9 runs: 1 to 2 s each on 4 vCPUs (AMD EPYC), summing to 17 s.", "Its runs, timed or not, include those on the perfect crystal, and any on an element, but not those behind its hull of competing phases."]}}